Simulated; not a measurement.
{"formula": "SrCa2O3", "space_group": "P-3m1", "property": "point defect", "of": {"defect": "Yb on Ca's site"}, "method": {"name": "r²SCAN supercell at one k-point, searched from several starting structures in PBEsol, corrected for its size, and set against HSE06's band edges", "program": "VASP 6.6.1, with our DFT code for the band edges and the permittivity, and pydefect 0.10.1 for the correction", "known_error": "Levels of a 4f shell weren't checked against measurement, but in r²SCAN Eu's lay 1.1 and 2.9 eV nearer the valence band, in two crystals, than an empirical model of spectra puts them; formation energies were 0.5 eV off for Schottky and Frenkel pairs, nearly all in halides, and a like calculation of neutral oxygen vacancies was 0.8 eV off."}, "notes": ["Charges from +2 to −2 were calculated, in a supercell of 54 atoms whose images lie 10.4 Å apart. There, at one mean-value k-point, away from Γ, VASP relaxed 15 defect structures with PBEsol, and then, with r²SCAN, the best at each charge that the defect held. A relaxation stops, often at its first step in the second functional, once it is predicted to gain under 4 meV more in the first or 8 meV in the second, and that gain is counted. One that runs out of steps may have up to 50 meV left. The size correction (after Kumagai and Oba) uses a static permittivity of 15.2 to 15.3 by axis.", "Each charge's spin was chosen at a k-point that splits degenerate levels, and in PBEsol unless another came close there, so a higher one may be the true one. An electron that might trap itself beside it wasn't sought. Only the nearest neighbours are listed, so longer bonds may be left out.", "The remaining notes are on the crystal's structure and ground state.", "The gap in r²SCAN is typically 20 to 30% too narrow, by our tests."], "caution": "Some of these results are doubtful; see the notes after them.", "values": {"stable_charges": null, "transition_levels": null, "formation_energy_with_fermi_level_at_valence_band_top_eV": null, "formation_energy_with_fermi_level_in_mid_gap_eV": null}, "structure": {"cell": {"a": 3.474, "c": 8.536}, "sites": [["Sr", "1a", 0, 0, 0], ["Ca", "2d", "1/3", "2/3", 0.3401], ["O", "1b", 0, 0, 0.5], ["O", "2d", "1/3", "2/3", 0.8198]], "relaxed_in": "r²SCAN", "starting_structure": "a calculated one from the Open Quantum Materials Database"}, "ground_state": {"method": "r²SCAN", "program": "our DFT code", "energy_above_hull_meV_per_atom": 25, "magnetic_order": "none"}, "notes_on_the_results": {"notes": ["The band edges are HSE06's, by our DFT code, 5.0 eV apart. Aligned by the mean electrostatic potential, HSE06's valence-band top lies 0.73 eV below r²SCAN's, and its conduction-band bottom 0.35 eV above r²SCAN's, whose gap is 3.92 eV with the supercell's settings. Unless it is said below, a deep level stays put while those edges move, so its depth changes by that edge's shift.", "The defect's levels aren't settled, since at a charge of +2 and −1 a run didn't finish or didn't settle.", "The study goes on without counting those runs of the defect, so none of the numbers below is settled. That leaves no calculated state at a charge of −1, though one there may be stable. It may lie far lower, so any formation energy below may be far too high, and any charge beyond those that were calculated is a guess. As the Fermi level rises through the gap, the defect's charge goes from +2 to +1, then 0. (+2/+1) lies 0.40 eV above the valence-band top and 4.60 eV below the conduction-band bottom. (+1/0) lies 3.52 eV above the valence-band top and 1.48 eV below the conduction-band bottom.", "At a charge of 0, it has 6 O at 2.40 Å, where Ca had 6 O at 2.43 Å. At a charge of +1, with one unpaired electron and 93% of the atoms' spin on one Yb, it has 6 O at 2.30 Å, where Ca had 6 O at 2.43 Å. At a charge of +2, with two unpaired electrons and 52% of the atoms' spin on one Yb, it has 6 O at 2.24 to 2.29 Å, where Ca had 6 O at 2.43 Å.", "Formation energy, not settled: −1.03 eV with the Fermi level in mid-gap (−3.93 eV at the valence-band top and −0.01 eV at the conduction-band bottom), under the conditions of growth that favour the defect most, with chemical potentials, counted from the elements at 0 K, of −0.40 eV for Yb and −0.49 eV for Ca, in equilibrium with solid CaO from the Materials Project and solid YbO from the Materials Project. Where the energy is below zero, the defect would form until it had moved the Fermi level. These energies put the crystal 25 meV per atom above its competing phases of other formulas, which is within the functional's error, so it is taken as level with them, which narrows the chemical potentials' range or fixes them.", "At a charge of 0 the defect can capture a hole from the valence-band top, which frees 3.52 eV. Its luminescence isn't settled, since its levels aren't, so these numbers are only for information. The atoms then move, by 1.2 amu^½ Å in mass-weighted distance, and give 0.87 eV to phonons, so the emission peaks at 2.65 eV. Of that relaxation, 0.44 eV is the correction for the cell's size, mostly for the ions' polarisation beyond it. The motion and its forces are only those within the cell. By the forces that set off that motion, the phonons' mean energy is 56 meV, and so the Huang–Rhys factor is 16. That makes the band 0.52 eV wide at half its height in the cold, and 0.59 eV at 300 K. The two states' parabolas cross 2.0 eV up, which is the classical barrier to capture without light. Any error in HSE06's gap passes into these energies.", "At a charge of +2 and −1 at least one starting structure didn't settle, or rearranged the whole cell, and is left out. Where Yb has a partly filled d or f shell, its levels are less sure, since r²SCAN misplaces such a shell. Spin–orbit coupling is left out, though it is strong in the f shell of Yb."]}, "run_times": {"this_property": ["Our DFT code, r²SCAN single point (6 atoms, 144 k-points): 4 s on 4 vCPUs (AMD EPYC).", "Our DFT code, HSE06 single point with band energies (6 atoms, 81 k-points, bands at 1 k-point): 15 s on 16 vCPUs (AMD EPYC).", "Our DFT code, r²SCAN single point with band energies (6 atoms, 243 k-points, bands at 4 k-points): 5 s on 4 vCPUs (AMD EPYC).", "Our DFT code, r²SCAN DFPT Γ-point phonons, permittivity and Born charges with their ground state (6 atoms, 144 k-points, further k-points of its own for the field's response): 31 s on 4 vCPUs (AMD EPYC).", "pydefect, finite-size charge corrections, 13 runs: 1 to 2 s each on 4 vCPUs (AMD EPYC), summing to 25 s.", "Its runs, timed or not, include those on the perfect crystal, and any on an element, but not those behind its hull of competing phases."]}}